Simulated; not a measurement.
{"formula": "Be4Si2O7(OH)2", "space_group": "Cmc2_1", "property": "band gap", "method": {"name": "HSE06, without phonons or spin–orbit coupling, but for the values that name the coupling", "program": "dft"}, "notes": ["HSE06's band edges were sought on its k-mesh, at points where the ground state's bands lie at or near their edges, and where its own levels pointed to a narrower gap. So a place that symmetry doesn't fix is usually taken from those bands, and is only rough.", "Coordinates of k are in the reciprocal axes of the conventional cell."], "values": {"band_gap_eV": 7.82, "gap_type": "indirect", "valence_top_at": "near k = (0.5, 0.03, 0.4)", "conduction_bottom_at": "Γ", "least_direct_gap_eV": 7.99, "least_direct_gap_at": "Γ", "band_gap_with_spin_orbit_eV": 7.82}, "structure": {"cell": {"a": 8.703, "b": 15.224, "c": 4.564}, "sites": [["Be", "8b", 0.1723, 0.0528, 0], ["Be", "8b", 0.1737, 0.2797, 0.4949], ["H", "4a", 0, 0.1336, 0.7932], ["H", "4a", 0, 0.1997, 0.2804], ["Si", "8b", 0.1749, 0.3859, 0.9966], ["O", "4a", 0, 0.089, 0.9438], ["O", "4a", 0, 0.2439, 0.433], ["O", "4a", 0, 0.4159, 0.9345], ["O", "8b", 0.2065, 0.2905, 0.8448], ["O", "8b", 0.2085, 0.0429, 0.3499], ["O", "8b", 0.2098, 0.3757, 0.345]], "relaxed_in": "r²SCAN", "starting_structure": "a measured one from the Crystallography Open Database"}, "ground_state": {"method": "r²SCAN", "program": "dft", "energy_above_hull_meV_per_atom": 0, "band_gap_eV": 6.62, "magnetic_order": "none"}, "notes_on_the_results": {"notes": ["Spin–orbit coupling doesn't change the gap in r²SCAN on this structure, and so is taken not to change HSE06's."], "on_the_method": {"known_error": "In our tests on 19 crystals other than halides to which it gave over 6 eV, HSE06 missed the measured gap, mostly an edge of absorption, by 0.65 eV on average, and was usually too narrow."}}, "run_times": {"this_property": ["HSE06 single point with band energies (34 atoms, 32 k-points, bands at 3 k-points): 54 s on 16 vCPUs (AMD EPYC).", "r²SCAN+SOC single point with band energies (34 atoms, 32 k-points, with a search for the band edges over many further k-points): 75 s on 16 vCPUs (AMD EPYC).", "Together these used 34 vCPU-minutes.", "Of these, the runs added for a study of the band edges with spin–orbit coupling (methods run: r²SCAN+SOC) used 20 vCPU-minutes.", "A calculation may also rest on runs that weren't added for it."]}}